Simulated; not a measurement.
{"formula": "K2IF5", "space_group": "P-1", "property": "refractive index and optical absorption", "method": {"name": "r²SCAN by independent particles, moved to HSE06's gap, without excitons, local fields, phonons or spin–orbit coupling", "program": "dft", "known_error": "In our tests on 54 crystals with direct gaps over 1.2 eV, it missed the refractive index measured below the gap by 3% on average, while Abbe numbers were about a quarter too high, and absorption near the edge was often only half the measured."}, "notes": ["Local fields, which are strong in a molecule or a molecular ion, would lower the index most along its bonds, and can halve the birefringence. If p, d or f levels of I form a band edge, spin–orbit coupling mixes them, which can brighten a weak or forbidden transition, though not one that parity forbids, and can shrink the spread between polarisations.", "The onsets rest on HSE06's gap, which is too narrow in such halides, and leave out excitons, which lower a real edge and so take back part of that error. In our tests on five, that gap lay from 1.5 eV under the measured edge of absorption to 0.3 above it.", "Coordinates of k are in the reciprocal axes of the conventional cell.", "The remaining notes are on the crystal's structure and ground state.", "The gap of a halide in r²SCAN is typically 25 to 35% too narrow, by our tests."], "values": {"refractive_index_at_long_wavelengths": 1.55, "electronic_permittivity": 2.4, "refractive_index_at_589_nm": 1.57, "refractive_index_at_589_nm_by_polarisation": {"at 39° from a": 1.43, "at 51° from a": 1.64, "at 36° from b": 1.64}, "birefringence_at_long_wavelengths": 0.201, "birefringence_at_589_nm": 0.213, "abbe_number": 35, "onset_of_direct_absorption_at_1_per_μm_eV": 4.74, "onset_above_band_gap_eV": 0.22, "onset_of_direct_absorption_at_10_per_μm_eV": 4.82, "direct_absorption_at_589_nm_per_μm": 0, "efficiency_of_an_ideal_solar_cell_0.5_μm_thick_by_direct_absorption_percent": 0.0}, "structure": {"cell": {"a": 3.848, "b": 6.591, "c": 6.614, "alpha": 108.03, "beta": 92.15, "gamma": 100.76}, "sites": [["K", "2i", 0.4502, 0.3275, 0.6448], ["I", "1a", 0, 0, 0], ["F", "1g", 0, 0.5, 0.5], ["F", "2i", 0.1978, 0.9795, 0.2836], ["F", "2i", 0.3206, 0.2945, 0.0399]], "relaxed_in": "r²SCAN", "starting_structure": "a calculated one from the Alexandria database"}, "ground_state": {"method": "r²SCAN", "program": "dft", "energy_above_hull_meV_per_atom": 37, "magnetic_order": "none"}, "notes_on_the_results": {"notes": ["Every transition is moved up by 1.05 eV, which makes the least direct gap 4.67 eV, as in HSE06. The band gap in HSE06 is 4.52 eV, and without phonons nothing is absorbed between the two.", "The transition across r²SCAN's least direct gap, at the zone-boundary point k = (0, 0.5, −0.5), is forbidden or nearly so: its Kane energy 2|p|²/m is under 0.01 eV. The first transition at that point whose mean Kane energy is 1 eV or more lies 1.86 eV higher.", "Some polarisation reaches 1 per μm at 4.72 eV, and at 5.22 eV all of them do, a spread of 0.50 eV. The first polarisation lies at 7° from a and the last at 33° from b, 86° apart.", "Up to 12 eV, the mean ε₂, smoothed by 0.1 eV, has 5 peaks, of which the lowest in energy and the most prominent are 0.62 at 4.9 eV, 3.2 at 6.7 eV, 2.9 at 7.4 eV and 3.0 at 9.0 eV.", "The remaining notes are on the crystal's structure and ground state.", "The crystal's relaxation began in space group P1 with 8 atoms in the primitive cell, and ended within 0.03 Å of the higher symmetry of space group P-1."]}, "run_times": {"this_property": ["HSE06 single point with band energies (8 atoms, 45 k-points, bands at 10 k-points): 8 s on 16 vCPUs (AMD EPYC).", "r²SCAN single point with independent-particle optics (8 atoms, 120 k-points, 60-point k-mesh for the optics, 66 bands, k·p interpolation between the k-points): 49 s on 4 vCPUs (Intel Xeon).", "r²SCAN single point with independent-particle optics (8 atoms, 120 k-points, 1 k-point for the optics, 17 empty bands): 25 s on 4 vCPUs (Intel Xeon).", "Together these used 7.1 vCPU-minutes."]}}